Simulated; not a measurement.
{"formula": "Fr2NpBr6", "space_group": "Fm-3m", "property": "altermagnetism and spin splitting", "method": {"name": "r²SCAN+U (U = 1 eV on Np)", "program": "dft", "known_error": "Its classing of a given order agreed with a second analysis for all 137 antiferromagnets in our tests, so it is as sure as the calculated order and structure."}, "notes": ["These values belong to the calculated collinear order, which may well not be the real one, and another order would have others.", "The values leave out spin–orbit coupling.", "The remaining notes are on the crystal's structure and ground state.", "Nearly all the compounds of Fr from which the hull is built are copies of like elements' compounds, so a missing competing phase is likelier than usual.", "The moments on neptunium are the spins alone, without the orbital moment, which opposes the spin and is usually as large or larger. The real moments on neptunium, and their order, may be quite different, or they may vanish.", "With spin–orbit coupling a gap in r²SCAN+U is usually too narrow, so it needn't be nearer the real one than the gap without.", "r²SCAN+U can choose the wrong magnetic order, or give one to a crystal that really has none."], "caution": "The crystal's structure or ground state is in some doubt; see the notes after the results.", "structure": {"cell": {"a": 11.304}, "sites": [["Fr", "8c", 0.25, 0.25, 0.25], ["Np", "4a", 0, 0, 0], ["Br", "24e", 0.2452, 0, 0]], "relaxed_in": "r²SCAN+U (U = 1 eV on Np)", "starting_structure": "a guess, made by putting other elements into another crystal's structure, with its cell estimated from like compounds, by learned potentials and a fit to DFT's volumes"}, "values": {"is_altermagnet": false, "largest_spin_moment_within_a_sphere_μB": 2.99}, "ground_state": {"method": "r²SCAN+U", "program": "dft", "energy_above_hull_meV_per_atom": 0, "magnetic_order": "antiferromagnetic", "kind_of_order_is_decided_in_this_method": false}, "notes_on_the_results": {"notes": ["In the calculated order, spins are opposed in 2/3 of the Np–Np pairs at 7.99 Å and in none at 11.30 Å. The real crystal's pattern can be another.", "It isn't an altermagnet, since a translation takes one spin's atoms to the other's, which makes the two spins' bands the same at every k-point. None of the orders that were searched is one.", "The remaining notes are on the crystal's structure and ground state.", "The magnetic order is undecided, since the lowest states are too close to rank with confidence. The spins lie 8.0 Å or more apart and hardly couple, so they would be paramagnetic at all but the lowest temperatures.", "The gap depends on the order: in r²SCAN+U and on the same k-points, another state, with a net moment of 3.0 μB per formula unit, has a gap that is 0.12 eV narrower."]}}